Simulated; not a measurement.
{"formula": "Cs2BaNpF8", "space_group": "I-4m2", "property": "Mössbauer parameters", "of": {"nucleus": "237Np"}, "method": {"name": "r²SCAN", "program": "dft", "known_error": "In our tests its isomer shifts missed 6 measured ones by 6 mm/s on average, of a range of 92."}, "notes": ["The parameters are for atoms at rest. They are calculated with harder PAW data than usual. Velocities are for the γ ray of 59.54 keV. They are calculated without the U, on the structure and in the magnetic order that r²SCAN+U gave. The coupling is eQVzz, for the ground level's tabulated quadrupole moment Q of +3886 mb (Stone, IAEA, INDC(NDS)-0833, 2021).", "The isomer shift is against NpAl₂, from the density at the nucleus by a straight line that is fitted to the measured shifts of 6 sites. So few sites, of which only one is in a metal, make the known error itself unsure. The one of Np(VI) was missed by 16 mm/s when it was left out of the fit. We haven't compared this nucleus's calculated couplings with measured ones.", "Spin–orbit coupling is left out, which can move the gradients at and beside Np. In our tests it moved some heavy elements' by next to nothing, and Bi's in Bi₂Se₃ by over half.", "The gradients are those of the magnetic state, whose order, uneven filling of the orbitals or slight distortion can give a site a gradient or an asymmetry that the structure's symmetry forbids.", "The remaining notes are on the crystal's structure and ground state.", "The ground state's moments on neptunium are the spins alone, without the orbital moments that spin–orbit coupling brings. The real moments on neptunium, and their order, may be quite different, or they may vanish.", "With spin–orbit coupling a gap in r²SCAN+U is usually too narrow, so it needn't be nearer the real one than the gap without.", "r²SCAN+U can choose the wrong magnetic order, or give one to a crystal that really has none."], "caution": "The crystal's structure or ground state is in some doubt; see the notes after the results.", "structure": {"cell": {"a": 6.47, "c": 11.642}, "sites": [["Cs", "2a", 0, 0, 0], ["Cs", "2c", 0, 0.5, 0.25], ["Ba", "2b", 0, 0, 0.5], ["Np", "2d", 0, 0.5, 0.75], ["F", "16j", 0.1935, 0.2837, 0.6364]], "relaxed_in": "r²SCAN+U (U = 1 eV on Np)", "starting_structure": "a calculated one from the Alexandria database"}, "values": {"sites": {"Np": {"isomer_shift_mm_per_s": -4, "quadrupole_coupling_mm_per_s": null}}}, "ground_state": {"method": "r²SCAN+U", "program": "dft", "energy_above_hull_meV_per_atom": 25, "magnetic_order": "ferromagnetic", "kind_of_order_is_decided_in_this_method": false}, "notes_on_the_results": {"notes": ["At Np the calculation gives a quadrupole coupling eQVzz of +2.47 mm/s, from Vzz = +1.26 along c and η = 0, with Vzz in 10²¹ V/m².", "No quadrupole coupling is given as a value, since the f shell may be partly filled, and this calculation can't be relied on for which of its orbitals are filled.", "No hyperfine field is given, since at Np it usually comes mostly from the 5f electrons' orbital moment, which needs spin–orbit coupling.", "The remaining notes are on the crystal's structure and ground state.", "The magnetic order is undecided, since the lowest states are too close to rank with confidence.", "The electrons with a U may settle in several states, and this is the lowest that a search found in this cell."]}, "run_times": {"this_property": ["r²SCAN single point, 2 runs (12 atoms, spin-polarised): 29 s (36 k-points) and 90 s (200 k-points) on 4 vCPUs (Intel Xeon).", "r²SCAN single point with electric field gradients (12 atoms, 200 k-points, spin-polarised, 800 eV cutoff): 4.1 min on 4 vCPUs (Intel Xeon).", "Together these used 24 vCPU-minutes."]}}